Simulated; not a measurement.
{"formula": "Mn3Sn", "space_group": "Pm-3n", "property": "magnetic ground state among collinear orders", "method": {"name": "r²SCAN", "program": "dft", "known_error": "On metals of V to Ni other than oxides and halides in our tests, it told rightly whether a magnet has a net moment or is an antiferromagnet in 82 of 96, made strong magnets' net moments 14% too large on average, and gave moments to 13 of 22 that have no magnetic order. Its competing phases and elements may have used any of our builds. Put on one zero, their energies agreed within 0.13 meV per atom in nine of ten, but about one magnetic run in fifty ended in another state."}, "notes": ["The moments are spins alone, and a site's is that within a sphere whose radius is about 0.4 of its atom's shortest bond.", "The values with spin–orbit coupling rest on a further run, with no atom moved and the spins started along c. All the others leave it out.", "Moments that are too large can reverse the polarisation's sign, as they do in iron.", "In our tests r²SCAN made most magnetic metals' net moments too large, a few by over half. A weak moment can be several times too large, and even a large one may not be real.", "r²SCAN's large moments on Mn made several metals' volumes over 5% too large in our tests."], "caution": "Some of these results are doubtful; see the notes after them.", "values": {"magnetic_order": "ferrimagnetic", "kind_of_order_is_decided_in_this_method": true, "net_moment_μB_per_formula_unit": 3.8, "magnetisation_T": 0.66, "site_moments_μB": {"Mn": [3.71, -3.69], "Sn": -0.05}, "spin_polarisation_at_fermi_level_percent": -46, "with_spin_orbit": {"sizes_of_spin_moments_μB": {"Mn": 3.71}, "net_spin_moment_μB_per_formula_unit": 3.83}, "without_it_on_the_same_k_points": {"sizes_of_spin_moments_μB": {"Mn": 3.71}, "net_spin_moment_μB_per_formula_unit": 3.83}, "list_of_orders": [{"order": "the ground state's order (spins opposed in none of the Mn–Mn pairs at 2.56 Å and 2/3 at 3.14 Å)", "energy_meV_per_magnetic_atom": -22}, {"order": "spins opposed in half of the Mn–Mn pairs at 2.56 Å and half at 3.14 Å", "energy_meV_per_magnetic_atom": -1.2}, {"order": "parallel spins", "energy_meV_per_magnetic_atom": 0}, {"order": "spins opposed in 2/3 of the Mn–Mn pairs at 2.56 Å and 1/3 at 3.14 Å", "energy_meV_per_magnetic_atom": 1.5}, {"order": "spins opposed in all of the Mn–Mn pairs at 2.56 Å and half at 3.14 Å", "energy_meV_per_magnetic_atom": 131}]}, "structure": {"cell": {"a": 5.118}, "sites": [["Mn", "6c", 0.25, 0, 0.5], ["Sn", "2a", 0, 0, 0]], "relaxed_in": "r²SCAN", "starting_structure": "a calculated one from the Alexandria database"}, "ground_state": {"method": "r²SCAN", "program": "dft", "energy_above_hull_meV_per_atom": 51}, "notes_on_the_results": {"notes": ["By their coarse meshes of k-points, the list's energies can be several meV off.", "The polarisation is averaged over about 0.1 eV, and is negative since it favours the minority spin.", "The crystal lies 51 meV per atom above another structure of this formula, one built by analogy with a form of Ni₃Sn, in space group Pm-3m.", "Another structure of this formula, a measured one (COD 1522909) in space group P6_3/mmc, lies 34 meV per atom below the crystal.", "Spins are parallel out to 2.56 Å, and opposed in 2/3 of the Mn–Mn pairs at 3.13 Å.", "This is the lowest state found from 11 collinear starts. The list's distances and energies, per Mn, are from rougher runs with fewer k-points, on the structure relaxed from parallel spins. With the two compared states relaxed and with the full k-points, this state lies 27 meV per Mn below parallel spins. The list leaves out further states, from +15.1 up.", "In its magnetic order, a distortion strains the crystal by up to 0.9% and shifts atoms by up to 0.03 Å, which is averaged out in the structure that is given."]}}